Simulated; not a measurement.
{"material": "amorphous Si₅₉Al₃₂Zr₉ oxynitride with 32% N", "family": "silicate glasses and oxynitrides", "design": {"base": "Si", "second": "Al", "second_percent": 32, "third": "Zr", "third_percent": 9, "fourth": null, "fourth_percent": 0, "nitrogen": 32}, "nominal_atomic_percent": {"Al": 12.37, "N": 19.63, "O": 41.71, "Si": 22.81, "Zr": 3.48}, "method": "One cell of this glass, which learned potentials quenched from the melt and DFT then relaxed. One cell's values scatter about the glass's. Springs kept the hot anions from pairing. So fast a quench leaves more disorder than a real glass has, and the composition may really crystallise or unmix. VASP then calculated the cells in r²SCAN+rVV10 at one k-point, without spin. A cell counts as relaxed if no force is over 0.15 eV/Å. A learned potential proposes how the ions follow a strain or a field, and directions in which it slides are pinned. That can leave one cell's modulus a fifth too high. The moduli are Voigt's averages, an upper bound. Neighbours are counted within 1.32 times the cation's usual distance to its three nearest anions, and their means are over the cations. The mean bond length averages each kind of bond's median. The formation energy is from the elements' crystals and molecules, whose runs had their own cutoff and k-meshes, with no correction. The electrons' responses are plain r²SCAN's. The spectrum is of independent electrons on a finer mesh, with the empty bands raised by HSE06's shift. Tauc's line is fitted where α is 30,000 to 200,000 per cm, and no gap is given where it ends well below the cells' lowest transitions. The index is at 633 nm, from ε∞ in a finite field, with that spectrum's dispersion.", "check_against_measurements": {"summary": "Against measurements on dense films and bulk glasses of oxides and oxynitrides, this method's mean error, and its root-mean-square error in a change, were: density 1% low and 5% (45 cases); Young's modulus 18% low and 21% (29 cases); index 1% high and 3% (34 cases); dielectric constant κ 3% low and 37% (76 cases); Tauc gap 13% low and 23% (31 cases, and 1 with no value). Over amorphous materials of all sorts, they were 1% high and 2% for 50 bond lengths, and 1% high and 13% for 53 coordination numbers. No formation energy or thermal conductivity was compared.", "properties": {"density": {"bar": "met", "least_change_taken_as_resolved": "12%"}, "Young's modulus": {"bar": "missed, with an error in a change of 21% (23% among films), against a bar of 11% and 64% for predicting no change", "least_change_taken_as_resolved": "26%"}, "refractive index": {"bar": "missed, with an error in a change of 4.1% among films, against a bar of 3.5% and 19% for predicting no change", "least_change_taken_as_resolved": "7%"}, "dielectric constant κ": {"bar": "missed, with an error in a change of 37% (45% among films), against a bar of 15% and 90% for predicting no change", "least_change_taken_as_resolved": "45%"}, "Tauc gap": {"bar": "missed, with an error in a change of 23%, against a bar of 9% and 39% for predicting no change", "least_change_taken_as_resolved": "26%"}, "mean bond length": {"bar": "missed, with an error in a change of 2.7% among films, against a bar of 2% and 22% for predicting no change", "least_change_taken_as_resolved": "4%"}, "mean coordination number": {"bar": "missed, with an error in a change of 13% (15% among films), against a bar of 10% and 69% for predicting no change", "least_change_taken_as_resolved": "17%"}}}, "atoms_in_the_cell": {"Al": 12, "N": 20, "O": 42, "Si": 23, "Zr": 4}, "density_g_per_cm3": 3.006, "youngs_modulus_gpa": 114.03, "mean_coordination": 4.231, "mean_bond_length_angstrom": 1.788, "formation_energy_ev_per_atom": -2.413, "static_dielectric_constant": 7.715, "refractive_index": 1.773, "tauc_gap_ev": 4.126, "bulk_modulus_gpa": 83.391, "shear_modulus_gpa": 44.82, "electronic_dielectric_constant": 3.069, "hse06_gap_between_levels_at_gamma_ev": 3.998, "failures": [], "structure_from_the_learned_potential": {"cubic_cell_side_angstrom": 10.822, "positions_angstrom": {"Al": [[5.553, 7.303, 8.06], [9.513, 1.061, 0.032], [9.508, 5.119, 7.16], [10.541, 8.413, 7.339], [8.228, 8.035, 2.084], [0.754, 4.36, 4.165], [8.966, 9.972, 4.343], [8.035, 3.241, 0.415], [2.435, 1.996, 3.462], [3.904, 0.709, 0.843], [4.487, 6.144, 0.647], [3.547, 10.051, 4.553]], "N": [[3.275, 1.033, 4.744], [9.267, 2.671, 10.014], [6.655, 6.297, 9.162], [3.991, 8.116, 8.427], [10.653, 6.386, 1.28], [1.377, 8.646, 8.099], [10.627, 3.773, 7.744], [5.116, 7.793, 0.011], [8.96, 9.093, 8.138], [4.09, 10.415, 10.159], [0.835, 6.508, 3.982], [6.834, 2.91, 3.33], [2.462, 0.942, 1.937], [9.071, 2.217, 4.349], [6.219, 3.169, 0.524], [5.441, 0.888, 1.927], [3.848, 4.729, 10.414], [10.536, 8.016, 10.003], [8.276, 7.612, 0.133], [4.541, 0.975, 7.392]], "O": [[0.359, 8.446, 5.598], [0.878, 2.398, 4.44], [5.334, 5.698, 7.134], [6.845, 9.078, 2.079], [4.126, 5.459, 4.276], [6.195, 5.914, 1.091], [1.994, 2.058, 7.034], [8.586, 6.402, 3.002], [10.709, 0.655, 2.833], [6.482, 8.274, 7.059], [10.168, 0.062, 5.23], [3.191, 9.578, 6.19], [1.536, 4.479, 5.802], [9.413, 8.702, 3.224], [10.297, 4.256, 3.004], [9.299, 4.993, 5.327], [7.783, 4.644, 7.254], [7.623, 0.173, 3.495], [3.238, 6.074, 1.941], [7.202, 10.701, 6.599], [4.18, 2.023, 10.108], [2.534, 4.384, 8.039], [1.083, 3.828, 10.131], [6.374, 0.84, 8.916], [2.622, 7.125, 6.194], [0.337, 0.641, 0.261], [2.477, 8.308, 10.718], [4.066, 3.234, 6.01], [8.534, 1.785, 1.509], [2.227, 3.892, 3.224], [8.778, 10.318, 10.615], [1.684, 6.263, 9.578], [8.626, 4.749, 1.005], [9.741, 5.382, 9.536], [6.811, 2.348, 6.45], [9.944, 6.782, 6.92], [5.794, 3.661, 8.776], [2.491, 8.586, 3.862], [0.981, 9.374, 1.778], [5.118, 9.785, 3.872], [8.475, 8.741, 5.532], [4.414, 3.54, 2.371]], "Si": [[10.509, 1.331, 4.314], [6.301, 1.056, 7.263], [2.842, 8.492, 7.272], [4.719, 0.756, 9.1], [0.967, 0.195, 1.655], [9.087, 8.97, 9.839], [10.376, 3.779, 9.457], [3.449, 1.71, 6.271], [9.572, 5.346, 2.129], [5.025, 3.481, 10.213], [7.742, 9.211, 6.957], [6.126, 10.35, 2.775], [3.553, 4.78, 2.943], [6.491, 4.975, 8.166], [2.327, 4.781, 9.647], [1.34, 7.859, 9.576], [1.655, 7.682, 4.937], [1.346, 3.539, 7.155], [3.998, 8.734, 10.032], [9.784, 6.612, 10.647], [5.734, 2.608, 2.066], [8.063, 1.766, 3.077], [6.634, 6.943, 10.728]], "Zr": [[1.437, 7.541, 2.07], [3.649, 5.086, 6.151], [7.756, 3.498, 5.172], [9.682, 7.028, 4.775]]}}, "structure_relaxed_by_dft": {"cubic_cell_side_angstrom": 10.81, "positions_angstrom": {"Al": [[5.545, 7.289, 8.068], [9.48, 1.058, 0.036], [9.512, 5.127, 7.164], [10.532, 8.426, 7.32], [8.22, 8.009, 2.083], [0.747, 4.371, 4.162], [8.945, 9.954, 4.346], [8.026, 3.244, 0.414], [2.428, 1.999, 3.451], [3.898, 0.718, 0.831], [4.475, 6.142, 0.652], [3.544, 10.041, 4.542]], "N": [[3.281, 1.037, 4.726], [9.24, 2.661, 9.996], [6.65, 6.271, 9.161], [3.968, 8.081, 8.422], [10.646, 6.369, 1.292], [1.373, 8.645, 8.092], [10.613, 3.762, 7.735], [5.118, 7.784, 0.003], [8.968, 9.107, 8.136], [4.077, 10.399, 10.14], [0.852, 6.481, 3.973], [6.83, 2.907, 3.33], [2.453, 0.948, 1.921], [9.06, 2.209, 4.355], [6.215, 3.171, 0.528], [5.442, 0.881, 1.914], [3.843, 4.723, 10.4], [10.525, 8.006, 10.015], [8.268, 7.599, 0.139], [4.539, 0.98, 7.38]], "O": [[0.362, 8.443, 5.578], [0.885, 2.392, 4.44], [5.342, 5.7, 7.114], [6.842, 9.054, 2.073], [4.123, 5.449, 4.269], [6.179, 5.904, 1.109], [1.988, 2.043, 7.03], [8.572, 6.384, 3.004], [10.69, 0.657, 2.826], [6.469, 8.322, 7.125], [10.154, 0.052, 5.224], [3.192, 9.567, 6.178], [1.532, 4.474, 5.795], [9.395, 8.683, 3.228], [10.284, 4.223, 2.992], [9.329, 4.989, 5.32], [7.787, 4.654, 7.232], [7.612, 0.167, 3.494], [3.223, 6.065, 1.934], [7.22, 10.719, 6.575], [4.182, 2.018, 10.102], [2.529, 4.372, 8.03], [1.076, 3.811, 10.127], [6.375, 0.83, 8.902], [2.611, 7.114, 6.181], [0.322, 0.64, 0.242], [2.477, 8.283, 10.718], [4.052, 3.238, 6.013], [8.52, 1.788, 1.508], [2.216, 3.892, 3.218], [8.746, 10.302, 10.618], [1.675, 6.251, 9.572], [8.622, 4.758, 0.987], [9.734, 5.375, 9.513], [6.792, 2.371, 6.447], [9.935, 6.792, 6.917], [5.786, 3.652, 8.754], [2.489, 8.583, 3.845], [0.96, 9.368, 1.765], [5.111, 9.759, 3.859], [8.459, 8.724, 5.542], [4.397, 3.522, 2.36]], "Si": [[10.499, 1.329, 4.314], [6.298, 1.067, 7.248], [2.834, 8.483, 7.262], [4.716, 0.748, 9.084], [0.958, 0.206, 1.639], [9.082, 8.962, 9.836], [10.357, 3.76, 9.444], [3.44, 1.705, 6.257], [9.565, 5.328, 2.133], [5.025, 3.482, 10.2], [7.745, 9.229, 6.968], [6.121, 10.331, 2.762], [3.545, 4.77, 2.935], [6.488, 4.966, 8.145], [2.32, 4.769, 9.639], [1.335, 7.849, 9.563], [1.655, 7.672, 4.918], [1.34, 3.524, 7.143], [3.992, 8.717, 10.019], [9.776, 6.591, 10.644], [5.733, 2.602, 2.068], [8.057, 1.761, 3.079], [6.629, 6.923, 10.721]], "Zr": [[1.445, 7.54, 2.039], [3.633, 5.094, 6.148], [7.759, 3.507, 5.162], [9.67, 7.028, 4.778]]}}, "run_times": ["melt and quench on the learned potential PET-MAD-S 1.6 (with VASP's single points, to correct its pressure), 6 runs (98 to 101 atoms): 5,999 to 6,560 s each on 4 vCPUs (AMD EPYC).", "r²SCAN+rVV10 relaxation in VASP, 6 runs (98 to 101 atoms): 351 to 848 s each on 16 vCPUs (AMD EPYC).", "r²SCAN response to a field in VASP, 4 runs (98 to 101 atoms): 1,294 to 1,784 s each on 16 vCPUs (AMD EPYC).", "r²SCAN+rVV10 force constants in VASP, 4 runs (98 to 101 atoms): 398 to 785 s each on 16 vCPUs (AMD EPYC, Intel Xeon).", "r²SCAN+rVV10 elastic constants in VASP, 6 runs (98 to 101 atoms): 833 to 1,848 s each on 16 vCPUs (AMD EPYC).", "HSE06 levels in VASP, 4 runs (98 to 101 atoms): 140 to 251 s each on 16 vCPUs (AMD EPYC).", "r²SCAN optical spectrum in VASP, 4 runs (98 to 101 atoms): 554 to 1,390 s each on 16 vCPUs (AMD EPYC)."]}